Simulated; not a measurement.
{"material": "LaC₂ on SiGe(110)", "family": "metallic compounds on silicon and germanium", "design": {"semiconductor": "SiGe", "face": "(110)", "contact": "LaC2"}, "name": "LaC₂ on SiGe(110)", "semiconductor": "SiGe", "semiconductor_face": "(110)", "contact": "LaC2", "contact_structure": "relaxed from COD 4124622", "contact_space_group": "I4/mmm", "spin": "none, so any magnetic order is left out", "terminating_element": null, "segregated_element": null, "method": "Periodic cells of alternating semiconductor and contact, each with two interfaces and its own orientation of the contact, which takes the strain. The learned potential PET-MAD chose each cell's endings and arrangement. Our DFT code then relaxed all but the semiconductor's middle in r²SCAN (PAW, 480 eV). A barrier joins r²SCAN's Fermi level to the bulk's HSE06 band edges through the electrostatic potential in that middle, with spin–orbit coupling in the valence edge. It and the interface energy are means of the cell's two interfaces. The interface energy is against the bulk semiconductor and the strained contact, whose strain energy is the learned potential's, at the chemical potentials given, which are in the middle of any range that is left free, and against the pure element for any added atoms. That with no reservoir has each cell at the potentials that favour it least, of those that the two crystals allow. A relaxation has settled once its forces are under 0.12 eV/Å and the next step promises under 0.03 eV, or once they are under 0.35 eV/Å and two steps have gained under 0.03 eV.", "check_against_measurements": {"summary": "This method failed its comparison with measurements on such contacts. Against published barriers of 12 compound contacts on Si and Ge, half of them sputtered nitrides and most with one reading, it was 0.30 eV off (root mean square). The difference between two contacts was 0.36 eV off, which is worse than the 0.26 eV of predicting none, and had the right sign in only 7 of 18 pairs that differ by 0.2 eV or more. Three of the nitrides, including the worst miss, had an amorphous layer at the interface, which the calculation lacks, but it fails without them too. SiGe and interface energies are unchecked. So these values are this method's, and aren't known to be a real contact's.", "properties": {}}, "notes": ["every interface is clean and at 0 K; the search lets the outer 3 to 4 Å of each crystal mix, which for a reactive metal can take up most or all of the contact, as that may be only 11 Å thick", "the search is short and can miss the lowest arrangement, and the barriers have no image lowering or band bending", "the k-mesh is shifted to leave out the zone's centre, so states at a band's very edge aren't sampled; a negative barrier means that the Fermi level lies in the band, and its size is rough", "VASP supplied the band edges' small steps from the k-mesh to the true extrema, and the spin–orbit shift", "SiGe is an ordered crystal, which stands for the alloy with equal parts"], "caution": "Some of these results are doubtful; see the notes after them.", "electron_barrier_eV": 0.69, "hole_barrier_eV": 0.35, "hse06_band_gap_eV": 1.03, "interface_energy_J_per_m2": 0.2, "interface_energy_with_no_reservoir_J_per_m2": 0.6, "values_are": "means over the cells", "cells_without_a_result": 0, "barrier_standard_error_eV": 0.12, "barrier_standard_error_is": "from these cells' scatter", "chemical_potentials_against_the_elements_eV": {"Si": 0.01, "Ge": 0.01, "La": -0.61, "C": -0.3}, "cells": [{"contact_face": "(101)", "contact_strains_percent": [2.2, -6.5], "area_angstrom2": 43.5, "formula": "C24Ge24La16Si22", "electron_barrier_eV": 0.81, "hole_barrier_eV": 0.22, "interface_energy_J_per_m2": 0.05, "depth_of_the_deepest_atom_whose_bonding_differs_from_the_bulks_angstrom": 5.8, "k_mesh": [4, 4, 1], "largest_force_eV_per_angstrom": 0.096, "relaxation_settled": true, "thickest_mixed_layer_angstrom": 2.5, "contact_atoms": 40, "contact_atoms_over_3.6_angstrom_from_the_semiconductors": 32, "structure_from_the_learned_potential": {"lattice_angstrom": [[3.921, 5.545, 0.0], [-3.921, 5.545, 0.0], [-0.035, 0.609, 39.74]], "species": ["C", "C", "C", "C", "C", "C", "La", "La", "La", "Ge", "Si", "Ge", "Si", "Ge", "La", "Si", "Ge", "Si", "Ge", "Si", "Si", "Ge", "Ge", "Si", "Si", "Ge", "Ge", "Si", "Si", "Ge", "Ge", "Si", "Si", "Ge", "Ge", "Si", "Si", "Ge", "Ge", "Si", "Si", "Ge", "Ge", "Si", "Si", "Ge", "Ge", "Ge", "Ge", "Si", "Si", "Si", "Ge", "Si", "Ge", "Ge", "La", "La", "La", "C", "C", "C", "C", "C", "C", "La", "La", "La", "C", "C", "C", "C", "C", "C", "La", "La", "La", "C", "C", "C", "C", "C", "C", "La", "La", "La"], "cartesian_positions_angstrom": [[3.542, 6.648, -15.45], [-0.348, 8.497, -15.422], [-0.299, 4.785, -15.386], [0.777, 8.487, -14.784], [-3.177, 6.655, -14.804], [0.771, 4.793, -14.658], [-1.016, 6.61, -13.484], [-0.957, 2.919, -13.426], [-0.812, 10.333, -13.446], [-2.238, 4.682, -11.193], [0.545, 8.055, -11.3], [-1.991, 8.58, -11.102], [-3.577, 6.692, -11.087], [2.128, 6.83, -9.791], [-1.125, 6.432, -8.85], [-1.926, 9.94, -9.113], [0.354, 10.079, -8.094], [-1.824, 2.78, -7.863], [0.441, 3.633, -7.423], [-3.887, 5.524, -5.904], [0.011, 5.511, -5.915], [-2.058, 7.087, -5.984], [1.979, 6.91, -5.886], [-1.96, 8.317, -3.921], [-1.96, 2.772, -3.921], [0.0, 9.703, -3.921], [0.0, 4.158, -3.921], [0.0, 0.0, -1.96], [0.0, 5.545, -1.96], [-1.96, 6.931, -1.96], [1.96, 6.931, -1.96], [-1.96, 8.317, 0.0], [-1.96, 2.772, 0.0], [0.0, 9.703, 0.0], [0.0, 4.158, 0.0], [-3.921, 5.545, 1.96], [0.0, 5.545, 1.96], [-1.96, 6.931, 1.96], [1.96, 6.931, 1.96], [1.96, 2.772, 3.921], [-1.96, 2.772, 3.921], [0.0, 9.703, 3.921], [0.0, 4.158, 3.921], [-3.91, 5.559, 5.84], [-0.019, 5.546, 5.906], [-1.964, 6.97, 5.934], [1.959, 6.914, 5.873], [0.029, 9.675, 7.736], [-0.038, 4.189, 7.897], [-1.975, 8.359, 7.95], [1.973, 8.24, 7.881], [-3.71, 5.507, 9.658], [1.92, 6.831, 9.898], [-0.288, 5.373, 10.012], [-1.996, 7.16, 10.048], [-2.302, 3.713, 10.838], [0.146, 3.502, 12.611], [0.122, 7.226, 12.586], [-3.846, 5.439, 12.719], [2.372, 3.549, 13.871], [-1.588, 5.408, 13.922], [2.332, 7.264, 13.929], [-0.461, 5.364, 14.559], [-0.477, 9.094, 14.608], [-0.489, 1.746, 14.624], [-2.129, 3.56, 15.953], [-2.117, 7.259, 15.946], [1.798, 5.401, 15.951], [0.134, 3.566, 17.398], [0.135, 7.244, 17.389], [-3.786, 5.415, 17.397], [1.237, 3.556, 18.05], [1.231, 7.248, 18.053], [-2.687, 5.41, 18.055], [-0.422, 9.1, 19.45], [-0.426, 1.711, 19.45], [-0.422, 5.405, 19.454], [-2.085, 3.556, 20.86], [-2.09, 7.263, 20.856], [1.846, 5.408, 20.863], [-0.986, 3.558, 21.52], [-0.993, 7.255, 21.517], [2.947, 5.402, 21.522], [1.268, 3.564, 22.947], [1.266, 7.248, 22.944], [-2.628, 5.409, 22.936]]}, "structure_relaxed_in_r2scan": {"lattice_angstrom": [[3.921, 5.545, 0.0], [-3.921, 5.545, 0.0], [-0.045, 0.61, 39.732]], "species": ["C", "C", "C", "C", "C", "C", "La", "La", "La", "Ge", "Si", "Ge", "Si", "Ge", "La", "Si", "Ge", "Si", "Ge", "Si", "Si", "Ge", "Ge", "Si", "Si", "Ge", "Ge", "Si", "Si", "Ge", "Ge", "Si", "Si", "Ge", "Ge", "Si", "Si", "Ge", "Ge", "Si", "Si", "Ge", "Ge", "Si", "Si", "Ge", "Ge", "Ge", "Ge", "Si", "Si", "Si", "Ge", "Si", "Ge", "Ge", "La", "La", "La", "C", "C", "C", "C", "C", "C", "La", "La", "La", "C", "C", "C", "C", "C", "C", "La", "La", "La", "C", "C", "C", "C", "C", "C", "La", "La", "La"], "cartesian_positions_angstrom": [[3.565, 6.668, -15.499], [-0.328, 8.477, -15.462], [-0.292, 4.777, -15.427], [0.79, 8.494, -14.805], [-3.152, 6.662, -14.84], [0.784, 4.796, -14.685], [-1.016, 6.598, -13.526], [-0.953, 2.919, -13.474], [-0.809, 10.346, -13.487], [-2.239, 4.704, -11.204], [0.515, 8.085, -11.316], [-2.006, 8.593, -11.129], [-3.595, 6.704, -11.138], [2.139, 6.85, -9.815], [-1.162, 6.476, -8.832], [-1.926, 9.968, -9.142], [0.325, 10.092, -8.104], [-1.858, 2.773, -7.866], [0.381, 3.715, -7.49], [-3.906, 5.512, -5.904], [0.027, 5.525, -5.885], [-2.043, 7.037, -5.941], [1.978, 6.922, -5.882], [-1.96, 8.317, -3.921], [-1.96, 2.772, -3.921], [0.0, 9.703, -3.921], [0.0, 4.158, -3.921], [0.0, 0.0, -1.96], [0.0, 5.545, -1.96], [-1.96, 6.931, -1.96], [1.96, 6.931, -1.96], [-1.96, 8.317, 0.0], [-1.96, 2.772, 0.0], [0.0, 9.703, 0.0], [0.0, 4.158, 0.0], [-3.921, 5.545, 1.96], [0.0, 5.545, 1.96], [-1.96, 6.931, 1.96], [1.96, 6.931, 1.96], [1.96, 2.772, 3.921], [-1.96, 2.772, 3.921], [0.0, 9.703, 3.921], [0.0, 4.158, 3.921], [-3.91, 5.554, 5.832], [-0.015, 5.542, 5.907], [-1.966, 6.966, 5.929], [1.956, 6.907, 5.858], [0.009, 9.665, 7.726], [-0.041, 4.194, 7.914], [-1.989, 8.353, 7.94], [1.97, 8.244, 7.846], [-3.727, 5.555, 9.612], [1.889, 6.803, 9.848], [-0.313, 5.38, 10.062], [-2.007, 7.189, 10.08], [-2.33, 3.728, 10.774], [0.147, 3.468, 12.585], [0.167, 7.208, 12.569], [-3.77, 5.457, 12.698], [2.401, 3.544, 13.834], [-1.571, 5.41, 13.927], [2.344, 7.235, 13.926], [-0.447, 5.351, 14.566], [-0.463, 9.104, 14.592], [-0.476, 1.734, 14.632], [-2.12, 3.547, 15.966], [-2.121, 7.27, 15.954], [1.801, 5.401, 15.952], [0.142, 3.559, 17.38], [0.142, 7.239, 17.372], [-3.776, 5.406, 17.386], [1.236, 3.56, 18.054], [1.235, 7.246, 18.049], [-2.681, 5.407, 18.054], [-0.422, 9.092, 19.445], [-0.419, 1.706, 19.447], [-0.403, 5.404, 19.45], [-2.074, 3.541, 20.83], [-2.081, 7.262, 20.823], [1.869, 5.404, 20.828], [-0.971, 3.564, 21.488], [-0.978, 7.25, 21.486], [2.961, 5.394, 21.506], [1.276, 3.567, 22.922], [1.269, 7.241, 22.924], [-2.6, 5.413, 22.904]]}}, {"contact_face": "(211)", "contact_strains_percent": [0.5, -4.2], "area_angstrom2": 87.0, "formula": "C40Ge50La26Si50", "electron_barrier_eV": 0.56, "hole_barrier_eV": 0.47, "interface_energy_J_per_m2": 0.34, "k_mesh": [4, 2, 1], "largest_force_eV_per_angstrom": 0.058, "relaxation_settled": true, "thickest_mixed_layer_angstrom": 1.0, "contact_atoms": 66, "contact_atoms_over_3.6_angstrom_from_the_semiconductors": 46, "structure_from_the_learned_potential": {"lattice_angstrom": [[-3.921, 5.545, 0.0], [-11.762, -5.545, 0.0], [-3.033, -3.11, 38.323]], "species": ["C", "C", "C", "C", "C", "C", "La", "La", "La", "C", "C", "C", "C", "C", "La", "La", "La", "Ge", "Si", "Ge", "Ge", "Ge", "La", "Si", "Ge", "Si", "Si", "Si", "Ge", "Si", "Ge", "Si", "Ge", "Si", "Ge", "Ge", "Si", "Ge", "Si", "Si", "Si", "Si", "Si", "Ge", "Ge", "Ge", "Ge", "Si", "Si", "Si", "Si", "Ge", "Ge", "Ge", "Ge", "Si", "Si", "Si", "Si", "Ge", "Ge", "Ge", "Ge", "Si", "Si", "Si", "Si", "Ge", "Ge", "Ge", "Ge", "Si", "Si", "Si", "Si", "Ge", "Ge", "Ge", "Ge", "Si", "Si", "Si", "Si", "Ge", "Ge", "Ge", "Ge", "Si", "Si", "Si", "Si", "Ge", "Ge", "Ge", "Ge", "Ge", "Ge", "Si", "Si", "Ge", "Ge", "Si", "Si", "Ge", "Si", "Si", "Ge", "Ge", "Si", "Si", "Ge", "Si", "Si", "Ge", "Si", "Ge", "Ge", "La", "Si", "La", "C", "La", "La", "C", "C", "C", "C", "La", "La", "La", "C", "C", "C", "C", "C", "C", "La", "La", "La", "C", "C", "C", "C", "C", "C", "La", "La", "La", "C", "C", "C", "C", "C", "C", "La", "La", "La", "C", "C", "C", "C", "C", "C", "La", "La", "La"], "cartesian_positions_angstrom": [[-11.437, -3.725, -15.709], [-3.63, 0.042, -15.649], [-7.506, -1.968, -15.438], [-3.005, 1.114, -15.316], [-10.843, -2.704, -15.21], [-6.939, -0.864, -15.113], [-13.585, -2.173, -14.696], [-5.82, 1.446, -14.533], [-9.748, -0.475, -14.424], [-4.606, 3.728, -14.29], [-4.003, 4.807, -13.972], [-8.518, 1.89, -13.746], [-12.186, 0.367, -13.654], [-7.906, 3.02, -13.547], [-10.657, -4.323, -12.934], [-2.592, -0.352, -13.003], [-6.928, -2.796, -12.864], [-12.049, -0.905, -12.078], [-2.065, 2.658, -11.812], [-9.558, -1.931, -11.472], [-6.021, -0.028, -11.344], [-4.388, 3.465, -11.291], [-7.613, 2.613, -10.941], [-8.201, -0.44, -10.123], [-9.983, 1.341, -9.974], [-11.935, 0.056, -9.854], [-3.672, -0.062, -9.873], [-15.626, -0.087, -9.855], [-9.863, -3.982, -9.797], [-5.106, 1.711, -9.749], [-1.757, 1.42, -9.777], [-9.801, 2.696, -7.959], [-7.84, -1.424, -7.929], [-5.827, 2.754, -7.805], [-11.811, -1.331, -7.859], [-3.906, -1.426, -7.874], [-1.955, 2.786, -7.81], [-3.882, 4.211, -7.786], [-9.855, -2.72, -7.787], [-11.761, 0.031, -5.886], [-7.842, -0.032, -5.94], [-3.913, -0.028, -5.9], [-11.751, -5.519, -5.842], [-1.96, 1.378, -5.874], [-9.806, -4.141, -5.861], [-9.782, 1.396, -5.914], [-5.878, 1.349, -5.866], [-9.802, 2.772, -3.921], [-5.881, 2.772, -3.921], [-1.96, 2.772, -3.921], [-9.802, -2.772, -3.921], [-11.762, -1.386, -3.921], [-7.841, -1.386, -3.921], [-3.921, -1.386, -3.921], [-3.921, 4.158, -3.921], [-3.921, 0.0, -1.96], [-11.762, -5.545, -1.96], [-11.762, 0.0, -1.96], [-7.841, 0.0, -1.96], [-9.802, 1.386, -1.96], [-5.881, 1.386, -1.96], [-1.96, 1.386, -1.96], [-9.802, -4.158, -1.96], [-1.96, 2.772, 0.0], [-9.802, -2.772, 0.0], [-5.881, -2.772, 0.0], [-5.881, 2.772, 0.0], [-3.921, -1.386, 0.0], [-3.921, 4.158, 0.0], [-11.762, -1.386, 0.0], [-7.841, -1.386, 0.0], [-11.762, 0.0, 1.96], [-7.841, 0.0, 1.96], [-3.921, 0.0, 1.96], [-11.762, -5.545, 1.96], [-1.96, 1.386, 1.96], [-9.802, -4.158, 1.96], [-9.802, 1.386, 1.96], [-5.881, 1.386, 1.96], [-5.881, -2.772, 3.921], [-5.881, 2.772, 3.921], [-13.722, -2.772, 3.921], [-9.802, -2.772, 3.921], [-11.762, -1.386, 3.921], [-7.841, -1.386, 3.921], [-3.921, -1.386, 3.921], [-3.921, 4.158, 3.921], [-3.896, 0.041, 5.83], [0.035, -0.012, 5.922], [-11.788, -0.028, 5.939], [-7.879, -0.027, 5.898], [-9.833, 1.367, 5.873], [-5.888, 1.34, 5.774], [-1.917, 1.406, 5.919], [-9.806, -4.131, 5.962], [-3.929, -1.414, 7.692], [-7.911, -1.435, 7.866], [-5.916, -2.754, 7.798], [-5.858, 2.806, 7.623], [-3.86, 4.142, 7.907], [-11.766, -1.327, 7.999], [-13.684, -2.826, 7.968], [-9.869, -2.813, 8.038], [-5.791, 1.216, 9.328], [-7.878, 0.052, 9.736], [-3.719, -0.413, 9.847], [-9.705, 1.596, 9.858], [-1.883, 1.222, 9.906], [-11.732, 0.138, 9.996], [-15.582, -0.152, 10.022], [-9.812, -4.046, 10.179], [-6.186, 3.158, 10.692], [-8.471, 3.331, 11.28], [-4.155, 3.73, 11.891], [-1.914, 2.578, 11.916], [-8.262, -0.616, 12.018], [-11.925, -1.146, 12.028], [-5.624, 0.503, 12.127], [-9.795, -2.349, 12.391], [-10.737, 2.194, 13.21], [-1.544, 1.52, 13.348], [-14.537, 0.38, 13.451], [-6.646, 4.293, 13.621], [-9.402, -2.996, 14.091], [-5.62, -1.349, 14.212], [-1.274, 1.026, 14.539], [-4.994, -0.253, 14.555], [-11.69, -1.898, 15.013], [-3.78, 1.994, 15.108], [-7.805, 0.049, 15.078], [-10.552, 0.398, 15.584], [-6.648, 2.293, 15.643], [-14.376, -1.381, 15.733], [-10.003, 1.482, 15.997], [-6.015, 3.353, 16.05], [-13.806, -0.292, 16.098], [-8.794, -3.574, 16.598], [-0.888, 0.04, 16.849], [-4.862, -1.786, 16.767], [-7.651, -1.346, 17.417], [-11.51, -3.246, 17.526], [-3.682, 0.468, 17.499], [-7.043, -0.289, 17.819], [-10.932, -2.15, 17.856], [-3.077, 1.543, 17.851], [-9.8, 0.123, 18.491], [-13.658, -1.764, 18.56], [-5.852, 1.95, 18.436], [-8.636, 2.384, 19.12], [-12.518, 0.505, 19.214], [-4.639, 4.139, 19.295], [-8.014, 3.451, 19.48], [-11.938, 1.589, 19.563], [-4.036, 5.187, 19.714], [-6.859, -1.69, 20.216], [-10.727, -3.616, 20.344], [-2.872, 0.103, 20.254], [-5.664, 0.564, 20.837], [-9.605, -1.352, 21.004], [-1.684, 2.335, 21.028], [-5.035, 1.599, 21.253], [-9.03, -0.232, 21.243], [-12.868, -2.13, 21.403], [-7.848, 2.055, 21.785], [-11.724, 0.165, 22.084], [-3.839, 3.751, 22.193]]}, "structure_relaxed_in_r2scan": {"lattice_angstrom": [[-3.921, 5.545, 0.0], [-11.762, -5.545, 0.0], [-2.955, -3.08, 38.297]], "species": ["C", "C", "C", "C", "C", "C", "La", "La", "La", "C", "C", "C", "C", "C", "La", "La", "La", "Ge", "Si", "Ge", "Ge", "Ge", "La", "Si", "Ge", "Si", "Si", "Si", "Ge", "Si", "Ge", "Si", "Ge", "Si", "Ge", "Ge", "Si", "Ge", "Si", "Si", "Si", "Si", "Si", "Ge", "Ge", "Ge", "Ge", "Si", "Si", "Si", "Si", "Ge", "Ge", "Ge", "Ge", "Si", "Si", "Si", "Si", "Ge", "Ge", "Ge", "Ge", "Si", "Si", "Si", "Si", "Ge", "Ge", "Ge", "Ge", "Si", "Si", "Si", "Si", "Ge", "Ge", "Ge", "Ge", "Si", "Si", "Si", "Si", "Ge", "Ge", "Ge", "Ge", "Si", "Si", "Si", "Si", "Ge", "Ge", "Ge", "Ge", "Ge", "Ge", "Si", "Si", "Ge", "Ge", "Si", "Si", "Ge", "Si", "Si", "Ge", "Ge", "Si", "Si", "Ge", "Si", "Si", "Ge", "Si", "Ge", "Ge", "La", "Si", "La", "C", "La", "La", "C", "C", "C", "C", "La", "La", "La", "C", "C", "C", "C", "C", "C", "La", "La", "La", "C", "C", "C", "C", "C", "C", "La", "La", "La", "C", "C", "C", "C", "C", "C", "La", "La", "La", "C", "C", "C", "C", "C", "C", "La", "La", "La"], "cartesian_positions_angstrom": [[-11.476, -3.764, -15.685], [-3.713, 0.013, -15.672], [-7.556, -2.003, -15.42], [-3.065, 1.086, -15.367], [-10.892, -2.728, -15.183], [-7.035, -0.854, -15.161], [-13.656, -2.249, -14.7], [-5.867, 1.415, -14.55], [-9.758, -0.532, -14.415], [-4.652, 3.669, -14.326], [-4.042, 4.759, -14.008], [-8.61, 1.9, -13.797], [-12.202, 0.347, -13.562], [-7.971, 3.012, -13.586], [-10.724, -4.407, -12.945], [-2.643, -0.39, -13.076], [-7.056, -2.928, -12.846], [-12.086, -0.958, -12.012], [-2.1, 2.655, -11.756], [-9.65, -1.985, -11.437], [-6.21, -0.014, -11.395], [-4.452, 3.494, -11.276], [-7.677, 2.65, -10.99], [-8.297, -0.44, -10.123], [-10.016, 1.361, -9.941], [-11.944, 0.056, -9.815], [-3.591, -0.044, -9.888], [-15.651, -0.074, -9.8], [-9.881, -4.004, -9.774], [-5.168, 1.637, -9.794], [-1.755, 1.455, -9.712], [-9.816, 2.733, -7.944], [-7.861, -1.396, -7.926], [-5.828, 2.714, -7.816], [-11.809, -1.32, -7.824], [-3.883, -1.417, -7.894], [-1.939, 2.795, -7.768], [-3.897, 4.179, -7.775], [-9.859, -2.724, -7.778], [-11.754, 0.047, -5.871], [-7.848, -0.018, -5.926], [-3.912, -0.038, -5.902], [-11.757, -5.529, -5.837], [-1.964, 1.37, -5.856], [-9.814, -4.145, -5.856], [-9.781, 1.42, -5.911], [-5.876, 1.347, -5.862], [-9.802, 2.772, -3.921], [-5.881, 2.772, -3.921], [-1.96, 2.772, -3.921], [-9.802, -2.772, -3.921], [-11.762, -1.386, -3.921], [-7.841, -1.386, -3.921], [-3.921, -1.386, -3.921], [-3.921, 4.158, -3.921], [-3.921, 0.0, -1.96], [-11.762, -5.545, -1.96], [-11.762, 0.0, -1.96], [-7.841, 0.0, -1.96], [-9.802, 1.386, -1.96], [-5.881, 1.386, -1.96], [-1.96, 1.386, -1.96], [-9.802, -4.158, -1.96], [-1.96, 2.772, 0.0], [-9.802, -2.772, 0.0], [-5.881, -2.772, 0.0], [-5.881, 2.772, 0.0], [-3.921, -1.386, 0.0], [-3.921, 4.158, 0.0], [-11.762, -1.386, 0.0], [-7.841, -1.386, 0.0], [-11.762, 0.0, 1.96], [-7.841, 0.0, 1.96], [-3.921, 0.0, 1.96], [-11.762, -5.545, 1.96], [-1.96, 1.386, 1.96], [-9.802, -4.158, 1.96], [-9.802, 1.386, 1.96], [-5.881, 1.386, 1.96], [-5.881, -2.772, 3.921], [-5.881, 2.772, 3.921], [-13.722, -2.772, 3.921], [-9.802, -2.772, 3.921], [-11.762, -1.386, 3.921], [-7.841, -1.386, 3.921], [-3.921, -1.386, 3.921], [-3.921, 4.158, 3.921], [-3.902, 0.05, 5.818], [0.027, -0.015, 5.911], [-11.793, -0.03, 5.934], [-7.872, -0.023, 5.886], [-9.833, 1.356, 5.859], [-5.891, 1.349, 5.773], [-1.92, 1.408, 5.92], [-9.816, -4.137, 5.95], [-3.919, -1.422, 7.668], [-7.904, -1.448, 7.831], [-5.908, -2.745, 7.753], [-5.848, 2.798, 7.628], [-3.867, 4.155, 7.906], [-11.77, -1.323, 8.002], [-13.7, -2.824, 7.963], [-9.868, -2.807, 8.009], [-5.717, 1.147, 9.271], [-7.824, 0.03, 9.691], [-3.632, -0.521, 9.848], [-9.638, 1.565, 9.777], [-1.873, 1.232, 9.935], [-11.716, 0.164, 9.985], [-15.581, -0.145, 10.013], [-9.803, -4.02, 10.178], [-6.113, 3.166, 10.535], [-8.398, 3.217, 11.304], [-4.144, 3.746, 11.879], [-1.879, 2.626, 11.92], [-8.275, -0.538, 12.001], [-11.907, -1.091, 12.03], [-5.585, 0.529, 12.061], [-9.788, -2.293, 12.381], [-10.75, 2.202, 13.251], [-1.485, 1.605, 13.383], [-14.497, 0.402, 13.493], [-6.561, 4.287, 13.656], [-9.37, -2.953, 14.067], [-5.628, -1.31, 14.193], [-1.258, 0.991, 14.526], [-4.95, -0.238, 14.493], [-11.677, -1.854, 15.051], [-3.714, 2.027, 15.078], [-7.813, 0.095, 15.058], [-10.533, 0.393, 15.631], [-6.621, 2.288, 15.634], [-14.312, -1.373, 15.741], [-10.019, 1.534, 15.954], [-5.995, 3.359, 16.05], [-13.792, -0.246, 16.096], [-8.797, -3.561, 16.619], [-0.854, 0.046, 16.831], [-4.855, -1.787, 16.715], [-7.635, -1.304, 17.366], [-11.505, -3.24, 17.536], [-3.672, 0.461, 17.48], [-7.033, -0.246, 17.778], [-10.922, -2.136, 17.846], [-3.081, 1.544, 17.819], [-9.82, 0.145, 18.455], [-13.663, -1.741, 18.498], [-5.84, 1.973, 18.397], [-8.632, 2.39, 19.105], [-12.519, 0.511, 19.2], [-4.606, 4.138, 19.295], [-8.016, 3.474, 19.438], [-11.952, 1.612, 19.532], [-4.025, 5.203, 19.709], [-6.859, -1.676, 20.171], [-10.734, -3.593, 20.297], [-2.851, 0.103, 20.23], [-5.646, 0.555, 20.826], [-9.599, -1.318, 20.961], [-1.671, 2.342, 20.998], [-5.027, 1.601, 21.231], [-9.04, -0.195, 21.213], [-12.865, -2.126, 21.401], [-7.816, 2.089, 21.761], [-11.758, 0.184, 22.072], [-3.823, 3.756, 22.144]]}}], "notes_on_the_results": {"notes": ["in 1 of its 2 cells the two crystals have mixed, so the interface isn't abrupt: the barrier there is that of the mixed layer found, and not of the contact's own crystal and face, and the interface energy includes the heat of that reaction, as far as this thin cell and short search let it go", "the search could add or remove atoms at the chemical potentials given, as if from a reservoir, and the interface energy includes what that gained; had the two crystals been their only source, with pure elements left over, the same cells would give 0.60 J/m², or less if those elements reacted in turn"]}, "run_times": ["structure search with the learned potential PET-MAD, 6 runs (86 to 224 atoms): 586 to 1,331 s each on 16 vCPUs (AMD EPYC).", "r²SCAN relaxation in our DFT code, 2 runs (86 to 166 atoms): 114 to 673 s each on 16 vCPUs (Intel Xeon).", "r²SCAN single point in our DFT code (86 atoms): 283 s on 16 vCPUs (Intel Xeon).", "r²SCAN single point in our DFT code (166 atoms): 112 s on 16 vCPUs (AMD EPYC)."]}